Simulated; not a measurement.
{"material": "WBe12", "space_group": "I4/mmm (139)", "method": "Plane-wave PAW DFT in our DFT code, on a perfect, fully ordered crystal, which may really be disordered, or stable only at another pressure or temperature. The main method, r²SCAN, relaxed it at 0 K within its space group, and searched its primitive cell for a lower electronic or magnetic state. Its Fermi surface is in r²SCAN, PBEsol, LAK (the meta-GGA of Lebeda, Aschebrock and Kümmel), HSE06 and r²SCAN with spin–orbit coupling, all from that structure and any moments, with no further search. Spin–orbit coupling is left out unless it's named. The interpolated bands were cut into sheets at a row of energies, for a thermal mean at 295 K, and Chambers's formula was summed over the electrons' semiclassical orbits on them, without magnetic breakdown. Except in any section on phonons, the scattering isn't calculated. Every state is assumed to have either the same mean free path λ or the same relaxation time, whose size then cancels from the weak-field Hall coefficient.", "definitions": "The Hall tensor R is that of E = (R B) × J, and is negative for electrons. Its mean is a third of its trace. The Hall density is 1/|eR|, from that mean, and counts the carriers only for a single round pocket. ρλ is the resistivity times an equal path, and its mean is that of the mean conductivity. The Hall mobility is the size of the mean R over the mean resistivity, so in an anisotropic metal it mixes directions. It's left out where the anisotropy is extreme, or puts it above the mobility for every choice of axes. The ballistic conductance is per area of the named plane. x lies along a, y in the plane of a and b, and z at right angles to both.", "tests": "Our tests, as shares of a Hall tensor's largest component (or of 0.5e-10 m³/C, if that is more), for assumed scattering: in the main method, finer meshes and sheets moved about 4,000 metals' tensors at 0 K by a median 0.3%, about one in 100 by over 10%, and the worst by 56%. Our own sum over the triangles stands in for the orbits where the usual sheets failed, where ρλ differs over tenfold between directions, or where the tensors at 0 and 295 K lie very far apart. In PBEsol, VASP with BoltzTraP2 repeated 131 cells of up to 8 atoms within a median 2.5% for equal paths and 5% for equal times, though a tenth were over about 20% off, and the worst 73%. The finer settings moved the mean transverse magnetoresistance at 100 T nm by a median 0.3% of itself and up to 20%, where it's over 0.001%. HSE06's k-mesh is twice as coarse as the others', and neither it nor the phonons' meshes were tested.", "lab_check": "Our Hall coefficients missed their lab check, which was fixed beforehand for equal paths. In 15 nonmagnetic compounds at room temperature, two of them silicides and none an aluminide, the main method's differed from the measured ones by a median 59%, with one sign wrong, and 5 of 14 elements' signs were wrong too. For equal times the compounds' differed by 57%, with no sign wrong. With the phonons' own scattering they differed by 39%, with no sign wrong, in the 14 that gave a value. Most of the measurements are of films or were read off figures, and three doubtful ones were left out. Other studies of three of our worst misses, which we looked for only afterwards, differ from those used by up to tenfold and lie nearer to ours, so these figures may overstate our errors up to twofold.", "series": ["Crystals in I4/mmm with 4+4+4 Be and 1 X in the primitive cell: Hall coefficients"], "doubts": ["Some of these results are doubtful; see the notes after them."], "with_the_phonons'_scattering": "Its phonons weren't calculated, so its stability is unchecked too.", "Hall_coefficient_at_295_K_for_assumed_scattering_1e-10_m3_C": {"r²SCAN": {"equal_mean_free_paths": {"field along a": -0.488, "field along c": 1.14, "mean": 0.054}, "equal_relaxation_times": {"field along a": 3.1, "field along c": 11.0, "mean": 5.72}}, "PBEsol": {"equal_mean_free_paths": {"field along a": -1.21, "field along c": 2.12, "mean": -0.099}, "equal_relaxation_times": {"field along a": 3.78, "field along c": 11.9, "mean": 6.5}}, "LAK": {"equal_mean_free_paths": {"field along a": -0.273, "field along c": 1.08, "mean": 0.178}, "equal_relaxation_times": {"field along a": 2.82, "field along c": 10.8, "mean": 5.47}}, "HSE06": {"equal_mean_free_paths": {"field along a": -0.737, "field along c": -1.77, "mean": -1.08}, "equal_relaxation_times": {"field along a": 3.25, "field along c": 9.27, "mean": 5.25}}, "r²SCAN with spin–orbit coupling": {"equal_mean_free_paths": {"field along a": -0.398, "field along c": 3.27, "mean": 0.825}, "equal_relaxation_times": {"field along a": 3.78, "field along c": 12.4, "mean": 6.65}}}, "its_mean_for_equal_paths": {"sign": "The methods disagree on its sign.", "range_across_methods_1e-10_m3_C": 1.91, "as_percent_of_their_mean_size": 430.0, "equal_times_give_the_opposite_sign_in": ["PBEsol", "HSE06"]}, "from_that_mean": {"LAK": {"sign": "as of holes", "Hall_density_1e22_per_cm3": 35.1, "Hall_density_per_atom": 2.93, "Hall_mobility_for_each_nm_of_path_cm2_V_s": 0.0733}, "r²SCAN with spin–orbit coupling": {"sign": "as of holes", "Hall_density_1e22_per_cm3": 7.57, "Hall_density_per_atom": 0.632, "Hall_mobility_for_each_nm_of_path_cm2_V_s": 0.335}}, "by_band_in_r²SCAN_for_equal_paths": {"about": "The bands near the Fermi level, upwards in energy, but for those with next to no part. Two that a screw axis sticks together on a face of the zone count as one.", "bands": [{"percent_of_the_conductivity": 11.0, "part_of_the_mean_Hall_coefficient_1e-10_m3_C": 1.72}, {"percent_of_the_conductivity": 39.2, "part_of_the_mean_Hall_coefficient_1e-10_m3_C": 10.7}, {"percent_of_the_conductivity": 49.8, "part_of_the_mean_Hall_coefficient_1e-10_m3_C": -12.4}]}, "magnetoresistance": {"about": "The rise of the resistivity in a field, in % and to no finer than 0.001, for equal paths. It depends only on the field times the path. A mean is over fields and currents along x, y and z. These values have no lab check.", "transverse_mean": {"r²SCAN": {"100 T nm": 3.3, "1000 T nm": 75.0}, "PBEsol": {"100 T nm": 3.2, "1000 T nm": 73.0}, "LAK": {"100 T nm": 3.4, "1000 T nm": 76.0}, "HSE06": {"100 T nm": 3.5, "1000 T nm": 75.0}, "r²SCAN with spin–orbit coupling": {"100 T nm": 2.5, "1000 T nm": 72.0}}, "longitudinal_mean": {"r²SCAN": {"100 T nm": 1.4, "1000 T nm": 19.0}, "PBEsol": {"100 T nm": 1.4, "1000 T nm": 19.0}, "LAK": {"100 T nm": 1.4, "1000 T nm": 19.0}, "HSE06": {"100 T nm": 1.5, "1000 T nm": 18.0}, "r²SCAN with spin–orbit coupling": {"100 T nm": 0.88, "1000 T nm": 16.0}}, "in_r²SCAN_at_100_T_nm": {"field along x": {"current along x": 1.6, "current along y": 3.7, "current along z": 2.5}, "field along y": {"current along x": 3.7, "current along y": 1.6, "current along z": 2.5}, "field along z": {"current along x": 3.8, "current along y": 3.8, "current along z": 0.89}}}, "Fermi_surface": {"r²SCAN": {"rho_lambda_1e-16_ohm_m2": {"along a": 28.7, "along c": 16.8, "mean": 23.3}, "mean_speed_1e5_m_s": 8.17, "ballistic_conductance_1e15_S_m2": {"(001)": 0.397, "(100)": 0.275, "(110)": 0.289, "(101)": 0.37, "(111)": 0.354}}, "PBEsol": {"rho_lambda_1e-16_ohm_m2": {"along a": 28.4, "along c": 16.1, "mean": 22.6}, "mean_speed_1e5_m_s": 7.59, "ballistic_conductance_1e15_S_m2": {"(001)": 0.413, "(100)": 0.281, "(110)": 0.293, "(101)": 0.383, "(111)": 0.366}}, "LAK": {"rho_lambda_1e-16_ohm_m2": {"along a": 29.9, "along c": 17.6, "mean": 24.2}, "mean_speed_1e5_m_s": 8.45, "ballistic_conductance_1e15_S_m2": {"(001)": 0.38, "(100)": 0.264, "(110)": 0.278, "(101)": 0.354, "(111)": 0.339}}, "HSE06": {"rho_lambda_1e-16_ohm_m2": {"along a": 30.0, "along c": 18.1, "mean": 24.6}, "mean_speed_1e5_m_s": 8.99, "ballistic_conductance_1e15_S_m2": {"(001)": 0.37, "(100)": 0.262, "(110)": 0.276, "(101)": 0.347, "(111)": 0.333}}, "r²SCAN with spin–orbit coupling": {"rho_lambda_1e-16_ohm_m2": {"along a": 30.8, "along c": 17.6, "mean": 24.7}, "mean_speed_1e5_m_s": 7.85, "ballistic_conductance_1e15_S_m2": {"(001)": 0.376, "(100)": 0.256, "(110)": 0.27, "(101)": 0.351, "(111)": 0.336}}}, "at_0_K": {"Hall_coefficient_1e-10_m3_C": {"r²SCAN": {"equal_mean_free_paths": {"field along a": -0.263, "field along c": 0.244, "mean": -0.094}, "equal_relaxation_times": {"field along a": 2.97, "field along c": 10.3, "mean": 5.42}}}, "largest_change_of_a_component_with_finer_meshes_and_sheets_in_r²SCAN": {"equal_mean_free_paths": {"1e-10_m3_C": 0.001, "percent_of_the_largest_component": 0.5}, "equal_relaxation_times": {"1e-10_m3_C": 0.017, "percent_of_the_largest_component": 0.2}}}, "copper_calculated_likewise": {"Hall_coefficient_at_295_K_1e-10_m3_C": {"with_the_phonons'_scattering": {"r²SCAN": -0.399, "PBEsol": -0.389, "RPBE": -0.477}, "equal_mean_free_paths": {"r²SCAN": -0.357, "PBEsol": -0.358, "LAK": -0.35, "HSE06": -0.375}, "equal_relaxation_times": {"r²SCAN": -0.452, "PBEsol": -0.453, "LAK": -0.444, "HSE06": -0.472}}, "transverse_magnetoresistance_at_100_T_nm_percent": {"r²SCAN": 0.027, "PBEsol": 0.027, "LAK": 0.027, "HSE06": 0.028}}, "structure_in_r²SCAN": {"conventional_cell": {"lengths_A": [7.1953, 7.1953, 4.1954], "angles_deg": [90.0, 90.0, 90.0]}, "primitive_vectors_A": [[-3.5976, 3.5976, 2.0977], [3.5976, -3.5976, 2.0977], [3.5976, 3.5976, -2.0977]], "fractional_sites": [["W", 0.0, 0.0, 0.0], ["Be", 0.5, 0.5, 0.5], ["Be", 0.0, 0.0, 0.5], ["Be", 0.5, 0.0, 0.0], ["Be", 0.0, 0.5, 0.0], ["Be", 0.0, 0.3508, 0.3508], ["Be", 0.0, 0.6492, 0.6492], ["Be", 0.3508, 0.0, 0.3508], ["Be", 0.6492, 0.0, 0.6492], ["Be", 0.5, 0.2896, 0.7896], ["Be", 0.5, 0.7104, 0.2104], ["Be", 0.2896, 0.5, 0.7896], ["Be", 0.7104, 0.5, 0.2104]]}, "notes_on_the_results": {"doubts": ["For a field along at least one axis, the Hall coefficient's sign depends on the scattering.", "In r²SCAN its bands' parts of the mean Hall coefficient for equal paths nearly cancel, so unequal scattering could change even its sign."]}, "run_times": ["r²SCAN relaxation of the crystal, with a search for lower electronic states, in our DFT code (13 atoms): 216 s on 32 vCPUs (Intel Xeon).", "r²SCAN Fermi sheets at 295 K, with their orbits in a magnetic field, in our DFT code (13 atoms): 354 s on 16 vCPUs (Intel Xeon).", "r²SCAN Fermi sheets at 0 K, with their orbits in a magnetic field, in our DFT code, 2 runs (13 atoms): 24 to 54 s each on 16 vCPUs (AMD EPYC).", "PBEsol Fermi sheets at 295 K, with their orbits in a magnetic field, in our DFT code (13 atoms): 332 s on 16 vCPUs (Intel Xeon).", "LAK Fermi sheets at 295 K, with their orbits in a magnetic field, in our DFT code (13 atoms): 222 s on 16 vCPUs (Intel Xeon).", "HSE06 Fermi sheets at 295 K, with their orbits in a magnetic field, in our DFT code (13 atoms): 267 s on 16 vCPUs (Intel Xeon).", "r²SCAN with spin–orbit coupling Fermi sheets at 295 K, with their orbits in a magnetic field, in our DFT code (13 atoms): 143 s on 16 vCPUs (Intel Xeon)."]}